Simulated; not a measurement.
{"formula": "Cu2Al2Se3S", "space_group": "C2", "property": "Seebeck coefficient against doping and temperature", "of": {"carriers": "electrons"}, "method": {"name": "Boltzmann equation at a constant relaxation time, on r²SCAN's bands with spin–orbit coupling", "program": "The DFT code and BoltzTraP2 26.3.1"}, "notes": ["BoltzTraP2 interpolated the bands from 258 k-points that symmetry leaves distinct, and misses further points near the edges by about 1 meV.", "Each mass is that of one parabolic band with as many electrons and the same conductivity or Seebeck coefficient.", "The values without an axis are for grains of all orientations side by side. In so low a symmetry the axes are the conductivity's principal ones, which are found anew at each doping and temperature.", "While one sign of carrier conducts, the coefficient depends on how the relaxation time changes with energy, and not on its length. The second set of values has scattering in proportion to the density of states, which in doped crystals missed measurements by more, nearly always falling short, and sometimes had the wrong sign.", "Doping only moves the Fermi level in the static crystal's bands, which is crude at 10²¹ per cm³. Phonon drag and polarons are left out, and whether the crystal can be so doped or so heated isn't calculated.", "The remaining notes are on the crystal's structure and ground state.", "r²SCAN puts Cu's and Ag's filled d levels too high, so such a compound's gap is typically 0.6 to 1.1 eV too narrow, and can close."], "caution": "Some of these results are doubtful; see the notes after them.", "values": {"net_doping_per_cm3": [1e+18, 1e+19, 1e+20, 1e+21], "seebeck_coefficient_microvolt_per_K": {"300 K": [-277, -110, -31, null], "600 K": [-369, -184, -72, null], "900 K": [-434, -244, -120, null]}, "seebeck_coefficient_with_scattering_by_density_of_states_microvolt_per_K": {"300 K": [-227, -72, 0, null], "600 K": [-312, -131, -2, null], "900 K": [-364, -174, -20, null]}, "seebeck_coefficient_by_axis_microvolt_per_K": {"best conducting": {"300 K": [-277, -109, -32, null], "600 K": [-367, -182, -72, null], "900 K": [-431, -242, -120, null]}, "second": {"300 K": [-278, -110, -32, null], "600 K": [-370, -184, -73, null], "900 K": [-435, -245, -121, null]}, "third": {"300 K": [-278, -110, -29, null], "600 K": [-370, -185, -71, null], "900 K": [-435, -246, -119, null]}}, "conductivity_over_relaxation_time_1e18_per_ohm_m_s": {"300 K": [0.15, 1.4, 10, null], "600 K": [0.14, 1.3, 9.9, null], "900 K": [0.12, 1.2, 9.3, null]}, "conductivity_over_relaxation_time_by_axis_1e18_per_ohm_m_s": {"best conducting": {"300 K": [0.15, 1.4, 10, null], "600 K": [0.14, 1.3, 10, null], "900 K": [0.13, 1.2, 9.3, null]}, "second": {"300 K": [0.14, 1.4, 10, null], "600 K": [0.13, 1.3, 9.9, null], "900 K": [0.12, 1.2, 9.2, null]}, "third": {"300 K": [0.14, 1.4, 10, null], "600 K": [0.13, 1.3, 9.8, null], "900 K": [0.12, 1.2, 9.2, null]}}, "undoped_seebeck_coefficient_microvolt_per_K": {"900 K": -744}, "undoped_seebeck_coefficient_with_scattering_by_density_of_states_microvolt_per_K": {"900 K": -915}, "undoped_seebeck_coefficient_by_axis_microvolt_per_K": {"best conducting": {"900 K": -656}, "second": {"900 K": -811}, "third": {"900 K": -774}}, "undoped_conductivity_over_relaxation_time_1e18_per_ohm_m_s": {"900 K": 0.0002}, "undoped_conductivity_over_relaxation_time_by_axis_1e18_per_ohm_m_s": {"best conducting": {"900 K": 0.00021}, "second": {"900 K": 0.0002}, "third": {"900 K": 0.0002}}, "undoped_carriers_of_each_sign_per_cm3": {"900 K": 1500000000000000.0}, "fermi_level_above_the_conduction_band_bottom_eV": {"300 K": [-0.01, 0.08, 0.35, null], "600 K": [-0.09, 0.05, 0.33, null], "900 K": [-0.19, 0.0, 0.29, null]}, "conductivity_mass_in_electron_masses": {"300 K": [0.19, 0.2, 0.27, null], "600 K": [0.21, 0.22, 0.29, null], "900 K": [0.23, 0.24, 0.3, null]}, "seebeck_mass_in_electron_masses": {"300 K": [0.18, 0.19, 0.22, null], "600 K": [0.19, 0.19, 0.27, null], "900 K": [0.21, 0.22, 0.32, null]}, "highest_power_factor_over_relaxation_time_1e10_W_per_m_K2_s": {"300 K": 3.0, "600 K": 12, "900 K": 27}, "doping_at_that_power_factor_per_cm3": {"300 K": 2e+20, "600 K": 3e+20, "900 K": 3e+20}, "seebeck_coefficient_at_that_power_factor_microvolt_per_K": {"300 K": -40, "600 K": -76, "900 K": -106}, "with_a_coefficient_of_at_least_100_microvolt_per_K": {"highest_power_factor_over_relaxation_time_1e10_W_per_m_K2_s": {"300 K": 1.7, "600 K": 4.7}, "doping_at_that_power_factor_per_cm3": {"300 K": 7e+18, "600 K": 2e+19}, "seebeck_coefficient_at_that_power_factor_microvolt_per_K": {"300 K": -133, "600 K": -132}}, "gap_of_these_bands_eV": 1.66}, "structure": {"cell": {"a": 12.183, "b": 5.52, "c": 5.516, "beta": 116.53}, "sites": [["Cu", "4c", 0.1179, 0, 0.8519], ["Al", "4c", 0.1227, 0.4793, 0.3787], ["Se", "2a", 0, 0.7332, 0], ["Se", "4c", 0.2502, 0.7341, 0.7502], ["S", "2b", 0, 0.2471, 0.5]], "relaxed_in": "r²SCAN", "starting_structure": "a calculated one from the Open Quantum Materials Database"}, "ground_state": {"method": "r²SCAN", "program": "dft", "energy_above_hull_meV_per_atom": 4, "magnetic_order": "none"}, "notes_on_the_results": {"notes": ["The bands have a gap of 1.66 eV, against a gap of 1.67 eV without spin–orbit coupling.", "Within 0.3 eV of their bottom, the conduction bands have minima at Γ (one valley).", "The undoped values hang on the gap, and the coefficient above all on the assumption that electrons and holes have the same relaxation time. At 900 K they hold only for a perfect crystal, since a real one's defects can outnumber so few carriers. At 900 K the coefficient can be tens of μV/K off, since the sums count no state over 18 kT from the Fermi level. At 300 and 600 K the gap is too wide for the sums to give them.", "A null Seebeck coefficient at one doping is where the Fermi level would lie over 0.5 eV beyond the gap, which wasn't calculated.", "The highest power factor is sought among the dopings of 10¹⁷ to 10²¹ per cm³ that give the coefficient the carriers' own sign, and leave the Fermi level within 0.5 eV of the gap. At 300, 600 and 900 K it is still rising at one of those limits. At 300 and 600 K its coefficient is under 100 μV/K in size, so the carriers' own conduction of heat would leave a poor thermoelectric."], "on_the_method": {"known_error": "In our only tests with gaps over 1 eV in r²SCAN, on three oxides and TiCoSb, whose gaps reach 2.2 eV, it fell short of all 14 measured coefficients, typically by a third."}}, "run_times": {"this_property": ["r²SCAN+SOC single point with band energies, 3 runs (8 atoms, 60 k-points): from 26 s (bands at 72 k-points) to 38 s (bands at 135 k-points) on 16 vCPUs (AMD EPYC), summing to 91 s.", "BoltzTraP2, band interpolation and Boltzmann transport (8 atoms, 16 bands, 258 irreducible k-points): 9 s on 4 vCPUs (AMD EPYC).", "BoltzTraP2, band interpolation and search for valleys (8 atoms, 16 bands, 258 irreducible k-points): 4 s on 4 vCPUs (AMD EPYC).", "Together these used 25 vCPU-minutes."]}}